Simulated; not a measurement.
{"material": "amorphous SiO₂/largely crystalline HfO₂ with an oxide layer of 75% Ta and 25% B", "family": "dipole layers between amorphous silica and largely crystalline hafnia", "design": {"dopant": "Ta", "codopant": "B", "share": 25}, "added_cations_1e14_per_cm2": {"B": 1.81, "Ta": 5.44}, "method": "Learned potentials made this structure. NEP89 quenched the two films, and PET-MAD relaxed them, and then, with every mass set to 25 u, melted the middle of the stack at 5000 K, held it at 3200 K for 4.5 ps, cooled it to 1400 K in 9 ps and then to 100 K, and relaxed it. r²SCAN at 500 eV (PAW, Γ point, dipole correction) then relaxed it for up to 12 steps, towards 0.12 eV/Å. Atoms tagged 0 stayed where the potentials put them, and those tagged 2 moved as one body. The undoped stacks' and crystalline oxides' values were calculated beforehand in the DFT code, with the same PAW files. A threshold shift is the vacuum step of a blank, which is the same stack with a layer of HfO₂, less this stack's.", "check_against_measurements": "This method missed its check: for six elements, differences between mean shifts were 0.32 V off, where 0.25 was allowed and predicting no change gives 0.44. That supports a large change's direction, and not its size. The other quantities are unchecked.", "limits": "There is no silicon channel, gate metal or fixed charge, and the layer was put at the interface by hand. The potentials have no explicit long-range electrostatics. PET-MAD's energies favour large dipoles more than r²SCAN's do, so it probably exaggerates differences between layers. The slab's free faces can set its gap. The melt's height is fixed by an assumed volume for each oxide, which the added thickness mostly repeats.", "note": "This is one small glass. Its step scatters from glass to glass by 0.6 to 1.2 V, depending on the layer, so only the mean of many is a prediction. A state's shares are as the DFT code divides it among the atoms, and another division would give other shares.", "zero_of_the_shifts": "The blank only adds HfO₂ to HfO₂, which should shift nothing, yet its vacuum step lies 0.26 ± 0.05 V from that of the stack with no layer, for an unknown cause. So the zero of these shifts is unsure by about that much, and those from the blank were mostly more negative than the measured ones. This layer's mean shift is negative from the blank and positive from the stack with no layer, so the calculation doesn't show which way it moves a threshold.", "threshold_shift_of_all_cells_V": {"mean": -0.189, "standard_error": 0.071, "cells": 127, "mean_from_the_stack_with_no_layer": 0.075}, "r2SCAN": {"vacuum_step_hafnia_less_silica_eV": -0.709, "slab_gap_eV": 3.311, "highest_filled_state_shares": {"O": 0.95, "Si": 0.0, "Hf": 0.05, "Ta": 0.0, "B": 0.0}, "lowest_empty_state_shares": {"O": 0.39, "Si": 0.0, "Hf": 0.06, "Ta": 0.55, "B": 0.0}, "threshold_shift_V": -0.884, "largest_force_left_eV_per_angstrom": 0.113, "dopants": {"B": {"effective_coordination_number": 3.17, "oxygen_bond_angstrom": 1.418, "share_of_its_oxygens_on_Si": 0.0, "share_of_its_oxygens_on_Hf": 0.86}, "Ta": {"effective_coordination_number": 4.73, "oxygen_bond_angstrom": 1.919, "share_of_its_oxygens_on_Si": 0.23, "share_of_its_oxygens_on_Hf": 0.65}}, "Si_O_Si_bridges": 44, "oxygens_on_one_Si": 8, "O_O_bonds": 0}, "structure_from_the_learned_potentials": {"cell_angstrom": [10.5, 10.5, 29.0], "elements": "O O O Si O Si O Si O O O Si Si O Si O Si O O Si O O O Si Si O O O Si Si O Si O Si O Si O Si O Si O O Si O Si O O O O Si O O O O O O O O O O Si O Si O Si O O O O O Si O O O O O Hf O Hf Hf Hf Hf O O O O Hf O O Hf O O Hf O O Hf O O Hf O O O Hf O O O O Hf O Hf Hf O O O Hf O Hf O Hf O Hf O O Hf O O O O O O O O O O Hf Hf O Hf O Hf O O Hf O Ta Ta O Ta O O B Ta O O Ta O O Ta O O O B O O O O O O O O", "tags": "00010110010111000001011011011100011010101001101101001010110000110101000111112111221121212222221222112111212122122211121211122221211211212212211211111111111111111111111111", "positions_angstrom": [[5.747, 2.725, 7.396], [1.735, 3.892, 5.427], [0.318, 4.396, 7.573], [6.275, 3.074, 8.911], [6.294, 5.914, 7.256], [4.685, 4.024, 11.197], [1.472, 3.689, 9.824], [0.259, 4.372, 5.946], [9.318, 0.576, 5.165], [6.256, 6.29, 17.932], [5.131, 6.697, 5.16], [9.516, 9.623, 10.347], [0.678, 4.916, 9.056], [1.478, 1.721, 11.89], [8.843, 1.992, 5.825], [10.344, 5.91, 5.543], [7.461, 5.685, 8.358], [9.013, 8.357, 5.805], [1.593, 8.544, 7.529], [6.768, 8.039, 10.252], [6.5, 4.325, 5.205], [5.576, 8.856, 9.536], [9.524, 9.743, 11.972], [5.953, 2.95, 5.806], [1.503, 7.98, 9.05], [6.281, 7.78, 11.791], [3.918, 0.04, 8.392], [9.872, 5.217, 9.969], [9.713, 5.072, 11.586], [4.184, 8.94, 8.749], [9.634, 3.344, 5.336], [9.035, 6.769, 6.007], [1.346, 0.962, 8.198], [1.658, 3.285, 11.412], [4.286, 3.24, 14.644], [6.416, 5.857, 5.626], [0.26, 8.612, 9.919], [2.049, 9.017, 6.047], [7.019, 2.205, 10.097], [10.226, 0.905, 8.228], [7.091, 6.566, 9.65], [4.352, 7.884, 7.498], [3.193, 3.701, 6.155], [1.461, 6.352, 9.011], [5.378, 6.599, 12.455], [0.735, 9.336, 5.189], [2.935, 8.437, 9.682], [4.858, 5.625, 11.264], [9.304, 1.963, 7.394], [7.392, 2.851, 11.59], [8.743, 6.346, 7.58], [9.842, 10.011, 7.502], [0.515, 0.848, 14.227], [4.4, 3.028, 5.242], [8.092, 8.942, 10.024], [3.531, 5.275, 6.636], [4.922, 3.616, 9.643], [6.238, 5.709, 13.488], [7.236, 1.981, 5.49], [2.794, 10.474, 6.154], [9.833, 9.723, 5.902], [7.792, 6.409, 5.052], [1.714, 0.611, 13.106], [4.024, 7.027, 13.257], [3.943, 6.858, 6.262], [9.728, 0.625, 9.746], [7.516, 4.09, 8.675], [9.786, 6.593, 12.244], [2.828, 7.73, 5.449], [3.059, 2.506, 7.277], [2.815, 0.906, 7.507], [5.873, 3.316, 12.111], [0.816, 8.39, 18.224], [3.845, 2.64, 18.01], [9.309, 1.966, 15.499], [8.746, 8.182, 20.251], [0.425, 5.619, 23.518], [4.966, 0.495, 16.252], [0.366, 1.633, 19.874], [2.553, 9.257, 18.439], [2.176, 8.284, 22.413], [7.424, 5.62, 23.518], [9.386, 0.257, 19.507], [2.344, 5.513, 16.053], [7.426, 6.872, 21.934], [5.688, 8.168, 20.158], [9.174, 8.283, 22.416], [5.516, 2.626, 20.154], [7.423, 4.148, 22.13], [5.672, 3.032, 22.42], [0.424, 9.398, 22.13], [9.173, 4.472, 23.945], [7.426, 0.368, 23.524], [7.422, 1.622, 21.942], [7.455, 1.185, 17.517], [0.425, 0.367, 23.524], [5.679, 9.72, 23.945], [2.174, 4.47, 23.948], [3.43, 1.678, 15.692], [2.127, 2.798, 20.242], [7.427, 9.401, 22.127], [6.545, 0.0, 19.928], [8.996, 0.558, 13.749], [0.213, 2.309, 17.938], [5.669, 1.664, 23.896], [3.984, 7.766, 18.131], [2.173, 6.912, 23.886], [9.544, 8.912, 18.526], [5.674, 6.915, 23.888], [3.923, 5.62, 23.516], [5.438, 4.088, 18.653], [3.921, 4.147, 22.128], [9.172, 9.719, 23.948], [9.176, 1.662, 23.896], [1.954, 4.274, 17.54], [0.358, 5.302, 18.065], [7.978, 3.158, 16.624], [2.172, 1.66, 23.899], [7.289, 6.847, 19.747], [5.672, 4.474, 23.942], [3.715, 1.556, 19.769], [5.736, 5.482, 20.181], [2.112, 0.268, 16.739], [2.172, 3.03, 22.423], [0.424, 6.871, 21.933], [3.925, 6.872, 21.933], [2.177, 9.718, 23.943], [9.806, 10.217, 16.9], [9.177, 6.913, 23.89], [1.978, 0.337, 19.559], [2.553, 8.106, 20.208], [0.424, 1.62, 21.941], [3.457, 5.11, 18.743], [7.391, 3.432, 18.645], [9.172, 3.032, 22.422], [3.984, 6.72, 19.873], [3.921, 1.621, 21.941], [5.677, 8.284, 22.414], [9.237, 2.741, 20.362], [3.927, 0.367, 23.523], [3.929, 9.4, 22.13], [1.79, 2.799, 16.068], [7.613, 1.631, 19.712], [0.424, 4.147, 22.131], [0.365, 1.182, 16.394], [2.991, 6.845, 14.865], [8.908, 6.782, 18.22], [0.078, 8.241, 13.016], [3.556, 8.271, 15.829], [6.375, 9.057, 18.039], [5.74, 9.594, 19.299], [5.356, 7.47, 16.778], [3.212, 3.645, 11.75], [5.986, 3.938, 16.666], [6.635, 10.341, 16.406], [8.942, 4.85, 16.79], [1.319, 7.264, 14.09], [5.75, 4.338, 14.765], [7.321, 3.393, 14.689], [7.372, 0.257, 14.768], [6.485, 8.476, 15.693], [9.581, 5.65, 17.692], [4.407, 10.169, 19.086], [8.336, 4.202, 11.717], [9.559, 8.959, 14.292], [8.142, 1.704, 12.42], [0.515, 4.212, 12.15], [1.504, 9.555, 12.644], [3.059, 0.87, 13.933], [4.852, 6.022, 15.618]]}, "structure_after_r2SCAN": {"cell_angstrom": [10.5, 10.5, 29.0], "elements": "O O O Si O Si O Si O O O Si Si O Si O Si O O Si O O O Si Si O O O Si Si O Si O Si O Si O Si O Si O O Si O Si O O O O Si O O O O O O O O O O Si O Si O Si O O O O O Si O O O O O Hf O Hf Hf Hf Hf O O O O Hf O O Hf O O Hf O O Hf O O Hf O O O Hf O O O O Hf O Hf Hf O O O Hf O Hf O Hf O Hf O O Hf O O O O O O O O O O Hf Hf O Hf O Hf O O Hf O Ta Ta O Ta O O B Ta O O Ta O O Ta O O O B O O O O O O O O", "tags": "00010110010111000001011011011100011010101001101101001010110000110101000111112111221121212222221222112111212122122211121211122221211211212212211211111111111111111111111111", "positions_angstrom": [[5.747, 2.725, 7.396], [1.735, 3.892, 5.427], [0.318, 4.396, 7.573], [6.285, 3.057, 8.904], [6.294, 5.914, 7.256], [4.699, 3.991, 11.169], [1.502, 3.68, 9.795], [0.259, 4.372, 5.946], [9.318, 0.576, 5.165], [6.325, 6.26, 17.826], [5.131, 6.697, 5.16], [9.53, 9.608, 10.334], [0.701, 4.908, 9.05], [1.515, 1.673, 11.797], [8.843, 1.992, 5.825], [10.344, 5.91, 5.543], [7.461, 5.685, 8.358], [9.013, 8.357, 5.805], [1.593, 8.544, 7.529], [6.774, 8.049, 10.229], [6.5, 4.325, 5.205], [5.597, 8.872, 9.498], [9.545, 9.727, 11.95], [5.953, 2.95, 5.806], [1.519, 7.968, 9.045], [6.259, 7.787, 11.752], [3.918, 0.04, 8.392], [9.898, 5.199, 9.96], [9.734, 5.032, 11.574], [4.19, 8.944, 8.743], [9.634, 3.344, 5.336], [9.035, 6.769, 6.007], [1.346, 0.962, 8.198], [1.682, 3.25, 11.375], [4.379, 3.171, 14.556], [6.416, 5.857, 5.626], [0.264, 8.588, 9.899], [2.049, 9.017, 6.047], [7.041, 2.177, 10.065], [10.226, 0.905, 8.228], [7.102, 6.573, 9.642], [4.352, 7.884, 7.498], [3.193, 3.701, 6.155], [1.485, 6.342, 8.999], [5.394, 6.566, 12.389], [0.735, 9.336, 5.189], [2.947, 8.43, 9.676], [4.892, 5.589, 11.192], [9.304, 1.963, 7.394], [7.416, 2.825, 11.557], [8.743, 6.346, 7.58], [9.842, 10.011, 7.502], [0.574, 0.795, 14.136], [4.4, 3.028, 5.242], [8.099, 8.945, 10.01], [3.531, 5.275, 6.636], [4.92, 3.563, 9.622], [6.283, 5.694, 13.402], [7.236, 1.981, 5.49], [2.794, 10.474, 6.154], [9.833, 9.723, 5.902], [7.792, 6.409, 5.052], [1.751, 0.55, 13.001], [4.016, 6.954, 13.168], [3.943, 6.858, 6.262], [9.738, 0.613, 9.741], [7.516, 4.09, 8.675], [9.819, 6.54, 12.235], [2.828, 7.73, 5.449], [3.059, 2.506, 7.277], [2.815, 0.906, 7.507], [5.893, 3.286, 12.079], [0.864, 8.388, 18.108], [3.872, 2.63, 17.902], [9.364, 1.925, 15.382], [8.785, 8.173, 20.141], [0.461, 5.6, 23.403], [5.003, 0.477, 16.198], [0.409, 1.605, 19.769], [2.61, 9.232, 18.345], [2.212, 8.265, 22.298], [7.46, 5.601, 23.403], [9.445, 0.227, 19.387], [2.421, 5.419, 15.971], [7.462, 6.853, 21.82], [5.732, 8.153, 20.048], [9.21, 8.264, 22.301], [5.552, 2.613, 20.043], [7.459, 4.129, 22.016], [5.707, 3.013, 22.305], [0.46, 9.379, 22.016], [9.209, 4.453, 23.83], [7.462, 0.348, 23.409], [7.458, 1.602, 21.828], [7.52, 1.164, 17.404], [0.46, 0.348, 23.41], [5.715, 9.701, 23.831], [2.21, 4.451, 23.833], [3.475, 1.616, 15.545], [2.167, 2.785, 20.118], [7.463, 9.382, 22.012], [6.603, -0.024, 19.813], [9.027, 0.538, 13.7], [0.266, 2.267, 17.826], [5.705, 1.645, 23.782], [4.045, 7.744, 18.036], [2.208, 6.893, 23.771], [9.59, 8.881, 18.398], [5.71, 6.896, 23.773], [3.959, 5.601, 23.401], [5.502, 4.078, 18.547], [3.957, 4.128, 22.013], [9.208, 9.7, 23.834], [9.212, 1.643, 23.782], [2.044, 4.188, 17.471], [0.462, 5.242, 18.008], [8.059, 3.14, 16.523], [2.208, 1.641, 23.784], [7.346, 6.83, 19.653], [5.708, 4.455, 23.827], [3.759, 1.543, 19.662], [5.795, 5.473, 20.077], [2.152, 0.209, 16.603], [2.208, 3.01, 22.308], [0.46, 6.852, 21.818], [3.96, 6.853, 21.818], [2.213, 9.699, 23.829], [9.838, 10.185, 16.778], [9.213, 6.894, 23.775], [2.031, 0.327, 19.437], [2.596, 8.089, 20.09], [0.46, 1.601, 21.826], [3.538, 5.092, 18.629], [7.448, 3.402, 18.54], [9.208, 3.013, 22.307], [4.036, 6.7, 19.768], [3.957, 1.602, 21.826], [5.713, 8.265, 22.299], [9.284, 2.715, 20.246], [3.962, 0.348, 23.409], [3.965, 9.381, 22.015], [1.856, 2.738, 15.952], [7.661, 1.608, 19.607], [0.46, 4.128, 22.016], [0.425, 1.142, 16.293], [3.026, 6.783, 14.802], [9.011, 6.735, 18.132], [0.101, 8.204, 12.995], [3.623, 8.218, 15.733], [6.409, 9.039, 17.933], [5.782, 9.575, 19.202], [5.417, 7.447, 16.683], [3.227, 3.628, 11.732], [6.064, 3.91, 16.569], [6.676, 10.325, 16.317], [9.053, 4.799, 16.717], [1.34, 7.275, 14.097], [5.817, 4.306, 14.68], [7.425, 3.425, 14.591], [7.37, 0.26, 14.663], [6.541, 8.457, 15.593], [9.692, 5.601, 17.622], [4.452, 10.151, 19.004], [8.349, 4.177, 11.676], [9.572, 8.934, 14.254], [8.172, 1.677, 12.367], [0.527, 4.151, 12.121], [1.528, 9.498, 12.54], [3.12, 0.803, 13.792], [4.914, 5.983, 15.538]]}, "run_times": ["melt and quench of 2 cells with the learned potential PET-MAD, 64 runs (170 atoms): 2,229 to 7,857 s each on 4 vCPUs (AMD EPYC, Intel Xeon).", "r²SCAN relaxation, 128 runs (170 atoms): 117 to 1,176 s each on 16 vCPUs (AMD EPYC, Intel Xeon).", "HSE06 single point, 4 runs (170 atoms): 427 to 1,407 s each on 16 vCPUs (AMD EPYC, Intel Xeon)."]}